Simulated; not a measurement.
{"material": "amorphous SiO₂/largely crystalline HfO₂ with an oxide layer of 75% Mo and 25% Tc", "family": "dipole layers between amorphous silica and largely crystalline hafnia", "design": {"dopant": "Tc", "codopant": "Mo", "share": 75}, "added_cations_1e14_per_cm2": {"Mo": 5.44, "Tc": 1.81}, "method": "Learned potentials made this structure. NEP89 quenched the two films, and PET-MAD relaxed them, and then, with every mass set to 25 u, melted the middle of the stack at 5000 K, held it at 3200 K for 4.5 ps, cooled it to 1400 K in 9 ps and then to 100 K, and relaxed it. r²SCAN at 500 eV (PAW, Γ point, dipole correction) then relaxed it for up to 12 steps, towards 0.12 eV/Å. Atoms tagged 0 stayed where the potentials put them, and those tagged 2 moved as one body. The undoped stacks' and crystalline oxides' values were calculated beforehand in the DFT code, with the same PAW files. A threshold shift is the vacuum step of a blank, which is the same stack with a layer of HfO₂, less this stack's. In trials with Tc alone, no chain of bonds joined the silica to the hafnia in 8 of 11 cells. The shift of such a cell is that of two separate faces with the oxide between them, and not of a bonded gate stack.", "check_against_measurements": "This method missed its check: for six elements, differences between mean shifts were 0.32 V off, where 0.25 was allowed and predicting no change gives 0.44. That supports a large change's direction, and not its size. The other quantities are unchecked. No measured shift was compared for Mo. No measured shift was compared for Tc.", "limits": "There is no silicon channel, gate metal or fixed charge, and the layer was put at the interface by hand. The potentials have no explicit long-range electrostatics. PET-MAD's energies favour large dipoles more than r²SCAN's do, so it probably exaggerates differences between layers. The slab's free faces can set its gap. The melt's height is fixed by an assumed volume for each oxide, which the added thickness mostly repeats.", "note": "This is one small glass. Its step scatters from glass to glass by 0.6 to 1.2 V, depending on the layer, so only the mean of many is a prediction. A state's shares are as the DFT code divides it among the atoms, and another division would give other shares.", "zero_of_the_shifts": "The blank only adds HfO₂ to HfO₂, which should shift nothing, yet its vacuum step lies 0.26 ± 0.05 V from that of the stack with no layer, for an unknown cause. So the zero of these shifts is unsure by about that much, and those from the blank were mostly more negative than the measured ones.", "r2SCAN": {"vacuum_step_hafnia_less_silica_eV": -2.719, "slab_gap_eV": 0.809, "highest_filled_state_shares": {"O": 0.94, "Si": 0.06, "Hf": 0.0, "Mo": 0.0, "Tc": 0.0}, "lowest_empty_state_shares": {"O": 0.37, "Si": 0.0, "Hf": 0.04, "Mo": 0.58, "Tc": 0.01}, "threshold_shift_V": 0.929, "largest_force_left_eV_per_angstrom": 0.724, "dopants": {"Mo": {"effective_coordination_number": 4.5, "oxygen_bond_angstrom": 1.815, "share_of_its_oxygens_on_Si": 0.19, "share_of_its_oxygens_on_Hf": 0.5}, "Tc": {"effective_coordination_number": 3.87, "oxygen_bond_angstrom": 1.715, "share_of_its_oxygens_on_Si": 0.0, "share_of_its_oxygens_on_Hf": 0.5}}, "Si_O_Si_bridges": 45, "oxygens_on_one_Si": 7, "O_O_bonds": 0}, "structure_from_the_learned_potentials": {"cell_angstrom": [10.5, 10.5, 31.0], "elements": "O O Si O Si O Si O O O O Si O Si O O Si O O O O O O Si O O O O Si O O O Si Si Si O O Si O O Si O Si O O Si Si O O Si O Si Si O Si Si O O O O O O O O O O O Si O O Si Si Hf O O Hf O Hf Hf O O O O O O Hf O Hf O O O O O Hf Hf O Hf Hf O O Hf Hf O O Hf Hf Hf O O Hf O Hf O O O O O O Hf Hf O O O Hf O Hf O O O O O O O O O O O O Hf O O O Hf Hf O O O Mo O Tc Mo O Mo O O O O O O O Mo O O O O Tc O O O O O Mo O O Mo O O", "tags": "111000110001001010101111110011110111101001001100010100001011100110110101222222112212222211212222122111211211212111222212121211211121111121121121111111111111111111111111111111111", "positions_angstrom": [[7.126, 2.965, 10.42], [1.18, 4.424, 9.108], [9.856, 5.209, 11.871], [10.055, 2.446, 8.902], [4.059, 4.326, 5.952], [10.076, 6.903, 7.744], [1.009, 7.36, 11.241], [3.12, 0.133, 16.737], [9.13, 8.247, 5.865], [6.52, 6.773, 7.707], [8.006, 0.011, 5.797], [4.808, 6.285, 10.203], [5.602, 4.932, 5.886], [1.937, 6.441, 5.644], [1.271, 7.568, 9.664], [5.473, 0.71, 6.534], [5.688, 6.976, 12.942], [7.048, 4.171, 7.939], [7.051, 7.517, 12.366], [9.766, 10.467, 7.65], [9.036, 0.488, 10.146], [5.418, 7.698, 9.674], [8.321, 9.438, 12.069], [3.887, 1.964, 9.16], [5.333, 2.452, 8.639], [4.637, 5.186, 18.323], [3.003, 5.303, 5.106], [2.064, 6.485, 7.269], [8.921, 0.362, 11.755], [5.885, 5.903, 14.122], [3.278, 3.348, 9.702], [4.764, 6.264, 11.808], [3.913, 1.186, 6.378], [8.439, 7.862, 11.441], [6.282, 3.625, 9.213], [5.785, 10.099, 16.075], [0.847, 5.801, 11.666], [9.46, 9.825, 6.16], [5.628, 4.953, 9.82], [7.665, 1.368, 7.992], [1.809, 9.397, 5.901], [7.998, 8.03, 9.822], [6.841, 5.403, 6.883], [6.835, 9.361, 7.91], [10.149, 8.102, 11.61], [0.43, 3.227, 9.953], [6.793, 7.977, 8.766], [0.389, 10.054, 5.376], [3.007, 0.001, 5.669], [4.061, 1.463, 12.128], [3.948, 2.685, 5.66], [2.791, 4.652, 8.878], [1.074, 7.456, 8.105], [0.328, 6.162, 5.339], [9.141, 1.09, 8.666], [9.542, 6.713, 6.217], [4.098, 1.109, 10.527], [3.537, 4.511, 7.433], [4.395, 0.112, 12.939], [2.604, 1.997, 12.677], [8.708, 6.136, 11.317], [3.166, 1.264, 7.824], [1.465, 8.93, 7.464], [9.956, 3.765, 11.145], [3.325, 5.982, 9.619], [2.218, 7.992, 5.139], [10.346, 0.89, 12.437], [6.938, 2.658, 11.979], [8.254, 5.712, 6.104], [1.293, 1.994, 10.55], [6.946, 0.243, 7.04], [1.368, 1.143, 11.918], [9.854, 8.869, 25.457], [2.85, 2.371, 23.888], [8.099, 4.775, 25.883], [8.102, 0.961, 24.368], [9.848, 2.374, 23.885], [4.601, 0.961, 24.371], [4.626, 5.264, 20.513], [8.155, 1.295, 22.307], [2.85, 7.619, 23.871], [1.102, 10.013, 25.889], [9.808, 9.403, 20.349], [8.105, 10.018, 25.889], [9.852, 5.092, 24.069], [6.352, 8.87, 25.461], [6.35, 10.346, 24.079], [1.103, 6.207, 24.351], [7.406, 4.127, 15.634], [2.986, 3.919, 20.111], [4.598, 10.017, 25.894], [4.422, 9.058, 21.533], [9.857, 7.62, 23.869], [2.852, 3.625, 25.469], [6.351, 3.628, 25.465], [8.099, 2.332, 25.84], [2.936, 2.537, 21.699], [9.85, 3.626, 25.467], [9.853, 10.346, 24.073], [1.187, 3.74, 21.834], [4.918, 0.192, 20.218], [1.322, 5.104, 20.296], [4.603, 2.33, 25.845], [4.718, 1.258, 22.136], [6.229, 8.022, 21.738], [1.102, 0.96, 24.367], [9.887, 2.774, 21.819], [0.965, 6.468, 21.927], [1.101, 7.571, 25.827], [9.818, 7.944, 21.786], [1.102, 4.769, 25.885], [5.84, 3.965, 14.368], [9.081, 8.356, 17.881], [9.853, 1.416, 20.335], [6.352, 5.093, 24.063], [8.104, 7.577, 25.822], [6.347, 2.372, 23.884], [2.853, 5.09, 24.071], [2.759, 7.853, 21.678], [8.102, 6.21, 24.349], [4.646, 3.801, 21.952], [4.603, 4.774, 25.885], [1.104, 9.05, 22.122], [2.851, 8.868, 25.459], [2.914, 0.998, 20.328], [8.166, 0.033, 20.736], [1.097, 2.326, 25.842], [2.028, 5.128, 17.224], [1.117, 1.299, 22.255], [0.724, 3.181, 18.62], [6.354, 7.623, 23.87], [2.353, 7.759, 12.078], [9.314, 6.177, 16.285], [1.055, 0.179, 18.461], [6.52, 4.164, 20.242], [4.134, 4.685, 15.518], [4.605, 7.576, 25.822], [4.557, 6.558, 22.209], [6.378, 2.686, 21.828], [2.851, 10.344, 24.075], [9.711, 4.504, 20.457], [6.547, 9.408, 20.222], [4.602, 6.209, 24.35], [1.006, 0.026, 20.655], [3.404, 2.798, 17.383], [2.083, 8.904, 19.857], [2.932, 6.422, 20.241], [9.043, 4.753, 15.215], [4.308, 9.235, 18.674], [0.322, 1.731, 17.766], [3.159, 9.134, 13.028], [7.766, 1.358, 12.341], [2.656, 9.328, 18.075], [8.124, 6.368, 22.215], [5.246, 2.243, 15.43], [0.505, 6.332, 18.74], [2.069, 10.191, 11.8], [9.666, 5.054, 13.535], [6.594, 1.407, 20.325], [2.299, 9.321, 14.446], [4.834, 0.883, 16.578], [10.093, 3.622, 15.838], [6.343, 6.557, 20.387], [5.227, 1.14, 18.284], [8.037, 5.455, 18.611], [3.562, 4.467, 17.138], [8.065, 9.014, 22.16], [9.008, 6.957, 20.141], [9.161, 1.552, 17.567], [7.292, 3.826, 13.007], [4.636, 8.123, 13.506], [7.982, 5.294, 20.614], [8.088, 3.837, 22.055], [1.044, 1.712, 16.266], [9.366, 6.723, 18.182], [5.283, 2.559, 12.461], [2.32, 7.96, 17.175]]}, "structure_after_r2SCAN": {"cell_angstrom": [10.5, 10.5, 31.0], "elements": "O O Si O Si O Si O O O O Si O Si O O Si O O O O O O Si O O O O Si O O O Si Si Si O O Si O O Si O Si O O Si Si O O Si O Si Si O Si Si O O O O O O O O O O O Si O O Si Si Hf O O Hf O Hf Hf O O O O O O Hf O Hf O O O O O Hf Hf O Hf Hf O O Hf Hf O O Hf Hf Hf O O Hf O Hf O O O O O O Hf Hf O O O Hf O Hf O O O O O O O O O O O O Hf O O O Hf Hf O O O Mo O Tc Mo O Mo O O O O O O O Mo O O O O Tc O O O O O Mo O O Mo O O", "tags": "111000110001001010101111110011110111101001001100010100001011100110110101222222112212222211212222122111211211212111222212121211211121111121121121111111111111111111111111111111111", "positions_angstrom": [[7.145, 2.985, 10.421], [1.2, 4.399, 9.097], [9.949, 5.17, 11.866], [10.055, 2.446, 8.902], [4.059, 4.326, 5.952], [10.076, 6.903, 7.744], [1.042, 7.362, 11.238], [3.942, -0.19, 16.501], [9.13, 8.247, 5.865], [6.52, 6.773, 7.707], [8.006, 0.011, 5.797], [4.808, 6.29, 10.195], [5.602, 4.932, 5.886], [1.937, 6.441, 5.644], [1.284, 7.572, 9.664], [5.473, 0.71, 6.534], [5.68, 6.99, 12.938], [7.048, 4.171, 7.939], [7.093, 7.449, 12.415], [9.766, 10.467, 7.65], [9.018, 0.474, 10.141], [5.415, 7.706, 9.672], [8.324, 9.409, 12.065], [3.888, 1.944, 9.172], [5.341, 2.432, 8.672], [5.38, 4.909, 18.218], [3.003, 5.303, 5.106], [2.064, 6.485, 7.269], [8.897, 0.345, 11.745], [5.779, 5.909, 14.15], [3.295, 3.339, 9.713], [4.773, 6.282, 11.8], [3.913, 1.186, 6.378], [8.462, 7.826, 11.454], [6.283, 3.628, 9.214], [6.681, 10.098, 15.725], [0.922, 5.795, 11.66], [9.46, 9.825, 6.16], [5.634, 4.958, 9.828], [7.665, 1.368, 7.992], [1.809, 9.397, 5.901], [7.997, 7.962, 9.838], [6.841, 5.403, 6.883], [6.835, 9.361, 7.91], [10.17, 8.068, 11.63], [0.469, 3.189, 9.934], [6.793, 7.977, 8.766], [0.389, 10.054, 5.376], [3.007, 0.001, 5.669], [4.027, 1.5, 12.149], [3.948, 2.685, 5.66], [2.807, 4.64, 8.877], [1.074, 7.456, 8.105], [0.328, 6.162, 5.339], [9.141, 1.09, 8.666], [9.542, 6.713, 6.217], [4.086, 1.098, 10.558], [3.537, 4.511, 7.433], [4.304, 0.192, 13.062], [2.559, 2.062, 12.642], [8.762, 6.085, 11.389], [3.166, 1.264, 7.824], [1.465, 8.93, 7.464], [10.044, 3.726, 11.164], [3.328, 5.973, 9.62], [2.218, 7.992, 5.139], [10.311, 0.915, 12.424], [6.918, 2.637, 11.962], [8.254, 5.712, 6.104], [1.307, 1.916, 10.494], [6.946, 0.243, 7.04], [1.341, 1.156, 11.918], [10.617, 8.848, 25.294], [3.614, 2.351, 23.725], [8.862, 4.755, 25.72], [8.866, 0.941, 24.205], [10.612, 2.353, 23.722], [5.364, 0.941, 24.208], [5.402, 5.184, 20.419], [8.897, 1.256, 22.138], [3.614, 7.599, 23.708], [1.865, 9.993, 25.726], [10.574, 9.333, 20.145], [8.868, 9.997, 25.726], [10.616, 5.072, 23.906], [7.116, 8.85, 25.298], [7.114, 10.326, 23.916], [1.867, 6.187, 24.188], [7.654, 4.308, 15.606], [3.739, 3.832, 19.954], [5.362, 9.996, 25.731], [5.208, 8.994, 21.377], [10.62, 7.599, 23.706], [3.616, 3.604, 25.306], [7.115, 3.608, 25.302], [8.863, 2.311, 25.677], [3.689, 2.462, 21.53], [10.614, 3.605, 25.304], [10.617, 10.326, 23.91], [1.975, 3.719, 21.665], [5.686, 0.1, 20.033], [2.093, 5.114, 20.126], [5.367, 2.309, 25.682], [5.477, 1.2, 21.969], [7.035, 7.94, 21.563], [1.866, 0.94, 24.204], [10.687, 2.728, 21.631], [1.722, 6.463, 21.77], [1.865, 7.551, 25.664], [10.585, 7.912, 21.607], [1.866, 4.749, 25.722], [6.03, 4.022, 14.394], [9.65, 8.201, 17.621], [10.619, 1.351, 20.182], [7.115, 5.072, 23.9], [8.868, 7.557, 25.659], [7.111, 2.352, 23.721], [3.617, 5.069, 23.908], [3.532, 7.83, 21.524], [8.866, 6.19, 24.186], [5.386, 3.73, 21.84], [5.367, 4.754, 25.722], [1.865, 9.046, 21.944], [3.615, 8.848, 25.296], [3.679, 0.924, 20.144], [8.937, -0.021, 20.551], [1.861, 2.306, 25.679], [2.498, 4.789, 17.931], [1.888, 1.26, 22.066], [1.083, 2.602, 17.908], [7.117, 7.602, 23.707], [2.387, 7.783, 12.068], [10.098, 5.792, 16.315], [1.859, -0.124, 18.144], [7.242, 4.077, 20.145], [4.209, 4.439, 15.718], [5.369, 7.556, 25.659], [5.334, 6.516, 22.072], [7.139, 2.604, 21.665], [3.615, 10.324, 23.912], [10.529, 4.445, 20.274], [7.325, 9.328, 20.063], [5.366, 6.188, 24.187], [1.778, -0.032, 20.426], [3.992, 2.483, 17.54], [2.878, 8.814, 19.723], [3.725, 6.365, 20.122], [9.379, 4.523, 15.225], [5.109, 9.05, 18.568], [0.884, 1.112, 17.144], [3.144, 9.142, 13.077], [7.723, 1.323, 12.328], [3.487, 9.069, 17.903], [8.841, 6.338, 22.062], [5.712, 2.198, 15.387], [1.22, 6.605, 18.712], [2.039, 10.204, 11.888], [9.838, 4.939, 13.542], [7.34, 1.335, 20.149], [2.289, 9.179, 14.513], [5.583, 0.686, 16.366], [10.152, 3.107, 15.636], [7.08, 6.464, 20.226], [6.012, 0.908, 18.074], [8.807, 5.295, 18.555], [4.021, 4.163, 17.41], [8.852, 8.99, 21.997], [9.67, 6.918, 20.006], [9.766, 0.596, 17.153], [7.35, 3.813, 12.976], [4.671, 8.171, 13.483], [8.739, 5.197, 20.471], [8.879, 3.792, 21.87], [1.517, 1.155, 15.594], [10.084, 6.65, 18.07], [5.281, 2.573, 12.456], [3.258, 7.617, 17.11]]}, "run_times": ["melt and quench of 2 cells with the learned potential PET-MAD, 64 runs (177 atoms): 2,484 to 8,202 s each on 4 vCPUs (AMD EPYC, Intel Xeon).", "r²SCAN relaxation, 128 runs (177 atoms): 149 to 1,150 s each on 16 vCPUs (AMD EPYC, Intel Xeon).", "HSE06 single point, 4 runs (177 atoms): 838 to 1,922 s each on 16 vCPUs (AMD EPYC, Intel Xeon)."]}